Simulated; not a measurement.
{"step": "Rh(C2H4)(Cp)* → Rh(Cp)* + C2H4*", "abbreviations": {"Cp": "cyclopentadienyl, C5H5"}, "face": "Rh(100)", "about": "Part of a network of reactions for the thermal atomic layer deposition of Rh on itself. The slab was cut from the crystal at rev-vdW-DF2's lattice (a = 3.811 Å), and is 7.6 Å thick, with its lowest 60% of atoms held. In rev-vdW-DF2 its surface energy is 14% above that of the lowest face that was tried, (111). In rev-vdW-DF2's tests of this slab with Cl, CO and an adatom, a finer k-mesh than the energies' moved an energy of adsorption by up to 0.01 eV (0.6%), a wider cell (where the site was the same) by 0.007 eV (0.4%), and more held layers by 0.02 eV (1.1%), where the percentages are of those energies' mean size.", "method": "Plane-wave PAW DFT in our DFT code. rev-vdW-DF2 made the structures and vibrations, from starts that learned potentials proposed, and r²SCAN+rVV10, optB88-vdW and RPBE are single points on those structures. optB88-vdW is close kin to rev-vdW-DF2, so their agreement shows little, and RPBE has no dispersion, so it binds large fragments too weakly. A star marks what is adsorbed. Each fragment is alone in its cell on a clean face, where a film that grows is crowded and rough. Energies are electronic, with no zero-point energy unless they say so. The slab is Rh80, with its lowest 48 atoms held, in a cell of 1.16 nm² by 25 Å, with a dipole correction. Its k-mesh is 2×2 shifted for structures and 3×3 for energies, which are extrapolated from a Gaussian smearing of 0.2 eV. Each energy had a search for lower electronic states. rev-vdW-DF2's also tested for a magnet, and the other methods have spin only where it found one. Wavenumbers are with the slab held still, so by the reduced mass the stretch of a bond to one of its atoms is too low, by up to about half where that atom is much the lighter. Reactants and products are each at their lowest found, and apart, from runs that aren't among those timed here. Atoms count as bonded within 1.22 times the sum of their covalent radii plus 0.1 Å, and hollows of different stacking aren't told apart.", "search": "The learned potential PET-MAD began 32 scans, and refined the lowest, which it also tried at 24 other places. Another learned potential climbed from 32 copies of the lowest tops. A second search began from a low pose of Rh(C2H4)(Cp)* that DFT had relaxed. DFT tried 3 of the lowest paths, and a lower one may exist. Moves between sites and conformers are taken to be faster than the step. One calculator jumped between all these structures, which is the likely cause of any warning on its trajectory's energy.", "known_errors": ["Against 15 barriers of small molecules on Ru, Rh, Ir and NiAl, derived from measurements (three are those of functionals that match molecular beams, one of them RPBE), the mean absolute error was 0.41 eV (46% of the mean size) in rev-vdW-DF2, 0.50 (55%) in r²SCAN+rVV10, 0.35 (39%) in optB88-vdW and 0.16 (18%) in RPBE. On average rev-vdW-DF2 put the 7 from the gas 0.56 eV (77%) too low, the 5 splittings on the surface 0.29 eV (31%) too low and the 3 recombinations 0.28 eV (22%) too high. In rev-vdW-DF2, 29 differences between them of over 0.2 eV (0.87 on average) were 58% off, and 86% had the right sign. So rev-vdW-DF2 missed our pass mark (0.2 eV and 25%, with differences under 50% off and 85% right in sign). RPBE met it. Trends between faces are barely tested. No measured case had a halogen, a precursor or a large ligand, or was on Mo or a silicide.", "In all 26 whole reactions that were checked against tabulated enthalpies (of metal halides, carbonyls and RuO₄), all four methods put the way from the gaseous precursor to the film too far uphill, by a mean 1.6 to 1.9 eV a molecule (47% to 57% of the mean size). Their spread doesn't show this error, and how it's shared among the steps is unknown.", "A random 162 steps were searched again on PET-MAD alone, about three times as hard and from another seed. In rev-vdW-DF2 its top was over 0.1 eV lower (about 14% of a typical barrier) in 24, and that much higher in 11. Only 10 of the lower ones were converged saddles that lead to the products, and those were at most 0.5 eV lower.", "As a test of the program alone, VASP made r²SCAN+rVV10 single points on the same structures for 1099 steps of smaller fragments without spin. Its barriers differed from our DFT code's by a mean 0.004 eV (0.6% of their mean size), and by at most 0.03."], "outcome": "The top is a saddle that was converged on DFT's forces, with a negative curvature along its mode. DFT relaxations from its two sides gave the structures before and after it. Those could stop at 0.05 eV/Å, so either may be a shelf and no true minimum. The Rh–C distance is already 2.60 Å in the minimum before this saddle, as such a bond is stretched in the reactant too.", "top_above_the_reactants_eV": {"rev-vdW-DF2": 0.64, "r²SCAN+rVV10": 0.7, "optB88-vdW": 0.6, "RPBE": 0.61, "range": "0.10 eV, 16% of their mean size (0.10 eV without RPBE)"}, "reaction_energy_eV": {"rev-vdW-DF2": 0.23, "r²SCAN+rVV10": 0.38, "optB88-vdW": 0.1, "RPBE": -0.54, "range": "0.92 eV, 294% of their mean size (0.28 eV without RPBE)", "signs": "differ, but only by RPBE's"}, "rates": {"about": "By transition-state theory, at kT/h over the highest in free energy of the top and the two sides, with no tunnelling, diffusion or count of equivalent paths. Where two fragments meet, a constant is per site, and is to be multiplied by both coverages. The adsorbate's atoms vibrate harmonically on a rigid slab, with imaginary modes and those under 50 cm⁻¹ raised to that, which understates the entropy of what is loosely bound.", "°C": [200, 300, 400], "forward": {"rev-vdW-DF2_zero_point_change_to_the_top_eV": -0.01, "rev-vdW-DF2_prefactor_over_the_top_at_300_°C_per_s": "5.3e+12", "log10_rate_constant_per_s": {"rev-vdW-DF2": [6.0, 7.2, 8.0], "r²SCAN+rVV10": [5.3, 6.6, 7.5], "optB88-vdW": [6.4, 7.5, 8.3], "RPBE": [6.3, 7.4, 8.3], "range": [1.1, 0.9, 0.8], "range_without_RPBE": [1.1, 0.9, 0.8]}}, "backward": {"rev-vdW-DF2_zero_point_change_to_the_top_eV": -0.13, "rev-vdW-DF2_prefactor_over_the_top_at_300_°C_per_s": "3.1e+11", "log10_rate_constant_per_s": {"rev-vdW-DF2": [8.5, 9.1, 9.4], "r²SCAN+rVV10": [9.4, 9.8, 10.1], "optB88-vdW": [7.5, 8.2, 8.7], "RPBE": [0.6, 2.5, 3.8], "range": [8.8, 7.3, 6.3], "range_without_RPBE": [1.9, 1.6, 1.4]}}}, "in_rev-vdW-DF2": {"apart": {"Rh(C2H4)(Cp)*": "Rh to 4 Rh; C to 1 Rh (×7)", "Rh(Cp)*": "Rh to 4 Rh", "C2H4*": "C to 1 Rh (×2)"}, "along_the_path": {"before": {"eV_against_the_top_on_the_structures_mesh": -0.12, "parting_Rh1–C5_Å": 2.6, "bonded": "Rh to 4 Rh; C to 1 Rh (×6)"}, "top": {"eV_against_the_top_on_the_structures_mesh": 0.0, "parting_Rh1–C5_Å": 3.1, "bonded": "Rh to 4 Rh; C to 1 Rh (×5); C to 2 Rh"}, "after": {"eV_against_the_top_on_the_structures_mesh": -0.26, "parting_Rh1–C5_Å": 4.21, "bonded": "Rh to 4 Rh; C to 2 Rh; C to 1 Rh (×5)"}}, "at_the_top": {"bonds_to_the_slab_Å": {"Rh1–Rh(s)": [2.46, 2.52, 2.63, 2.66], "C2–Rh(s)": [2.09], "C5–Rh(s)": [2.33, 2.46], "C8–Rh(s)": [2.1], "C10–Rh(s)": [2.26], "C14–Rh(s)": [2.27], "C16–Rh(s)": [2.1]}, "own_bonds_Å": {"C2–C5": 1.45, "C8–C10": 1.47, "Rh1–C12": 2.02, "C10–C12": 1.47, "C12–C14": 1.47, "C8–C16": 1.48, "C14–C16": 1.47}, "bader_charge_e": -0.35, "bader_charges_e": {"Rh1": 0.05, "C2": -0.11, "C5": -0.15, "C8": -0.09, "C10": -0.1, "C12": -0.11, "C14": -0.09, "C16": -0.1}, "work_function_eV": {"clean": 5.37, "with_it": 4.34}, "d_band_centre_of_the_bonded_atoms_when_clean_eV": -1.69, "largest_move_of_a_slab_atom_Å": 0.21, "wavenumbers_cm-1": "99i 67 104 113 117 119 136 163 184 279 296 313 412 431 471 570 581 714 741 742 743 774 774 838 854 872 873 885 911 932 950 985 1010 1101 1174 1186 1223 1233 1273 1307 1346 1411 2698 2817 2974 2990 3003 3010 3054 3059 3072", "structure_Å": "Rh1 0.00 0.00 1.72; C2 -4.18 1.20 2.16; H3 -4.54 0.24 2.53; H4 -4.79 2.06 2.47; C5 -2.75 1.39 2.06; H6 -2.14 0.57 2.48; H7 -2.37 2.40 2.30; C8 -0.80 -4.02 2.01; H9 -1.35 -4.84 2.49; C10 -1.22 -2.63 2.21; H11 -2.19 -2.42 2.69; C12 -0.02 -1.84 2.56; H13 -0.01 -1.24 3.51; C14 1.15 -2.66 2.21; H15 2.12 -2.47 2.66; C16 0.68 -4.04 2.01; H17 1.22 -4.88 2.48; Rh(s) -1.45 -1.63 0.20; Rh(s) -1.52 1.18 0.09; Rh(s) 1.36 -1.64 0.19; Rh(s) 1.32 1.15 -0.01; Rh(s) -4.16 1.12 0.07; Rh(s) -1.40 -4.29 0.01; Rh(s) 1.27 -4.30 0.01"}}, "doubts": ["Some of these results are doubtful; see the notes after them."], "notes_on_the_results": {"doubts": ["Rh(C2H4)(Cp)* is 0.37 eV higher in rev-vdW-DF2 in the lowest pose found with no bond past the usual limit.", "Rh(C2H4)(Cp)* has a pose 0.18 eV lower in rev-vdW-DF2 that counts as broken, though its Rh–C distance is only 2.74 Å, so its energy depends on where a bond is taken to end."]}, "run_times": ["a search for a fragment's poses with the learned potential PET-MAD (97 atoms): 1,000 s on 16 vCPUs (Intel Xeon).", "a search for a step's saddles with the learned potential PET-MAD, 2 runs (97 atoms): 3,266 to 4,432 s each on 16 vCPUs (AMD EPYC, Intel Xeon).", "rev-vdW-DF2 search for a saddle and its ends in our DFT code, with the learned potential PET-MAD choosing the steps, 6 runs (97 atoms): 232 to 7,657 s each on 16 vCPUs (AMD EPYC, Intel Xeon).", "rev-vdW-DF2 relaxation of a slab in our DFT code (80 atoms): 67 s on 16 vCPUs (Intel Xeon).", "rev-vdW-DF2 single point on a slab in our DFT code, with a search for lower electronic states, 3 runs (80 to 97 atoms): 36 to 509 s each on 16 vCPUs (AMD EPYC).", "r²SCAN+rVV10 single point on a slab in our DFT code, with a search for lower electronic states, 2 runs (80 to 97 atoms): 157 to 184 s each on 16 vCPUs (AMD EPYC).", "optB88-vdW single point on a slab in our DFT code, with a search for lower electronic states, 2 runs (80 to 97 atoms): 103 to 129 s each on 16 vCPUs (Intel Xeon).", "RPBE single point on a slab in our DFT code, with a search for lower electronic states, 2 runs (80 to 97 atoms): 95 to 153 s each on 16 vCPUs (Intel Xeon).", "searches for saddles and their ends with a learned potential, and not DFT (97 atoms): 34 s on one shared H100.", "rev-vdW-DF2 force constants of an adsorbate by finite differences in our DFT code, 3 runs (97 atoms): 584 to 1,143 s each on 16 vCPUs (AMD EPYC, Intel Xeon)."]}